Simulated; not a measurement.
{"film": "amorphous Ga–Zn oxide (Ga:Zn = 1:5)", "defect": "one added F", "series": "Added F atoms in amorphous Ga–Zn oxide (Ga:Zn = 1:5), from site to site", "method": "Plane-wave PAW DFT in our DFT code, at the one k-point (¼, ¼, ¼) and at the film's own fixed lattice. r²SCAN found the structures, with the middle of a smooth cutoff at 330 eV in the searches and then at 540 eV. HSE06, DD-PBE0 and HISS are single points at those structures, at 510 eV. DD-PBE0 has 1/ε∞ = 0.288 of exact exchange, by the film's calculated ε∞, and HISS is a double range-separated hybrid. An even number of electrons was relaxed without spin, and then tested for a lower magnetic state in r²SCAN, but not in the hybrids. \"HSE06, relaxed\" is no single point, but has each structure converged again in HSE06. At each charge DFT relaxed starting structures about the site. Where a first round of those gave a form of the wanted sort, with an even number of electrons, a learned potential proposed more. The lowest form of that sort was taken, which needn't be the lowest in the cell. Where hops were searched, it then settled, step by step, into any lower minimum that it reaches with its charge kept, either over less than 0.2 eV or, if that minimum is no hop away, by a way no higher than its lowest hop. The film wasn't annealed about it. Only the ion F⁻ was searched, between the film's atoms or in the place of an O that it pushes out. The first starts lay within about 3.5 Å of the chosen O, and were followed wherever they relaxed to. A formation energy has the Fermi level at the same method's conduction edge, counts F from ½F₂ at rest, and has Kumagai and Oba's correction for a charge's images. The edges are from a 2×2×2 mesh through Γ. Electrons that spread over more than a quarter of the atoms are the band's, and give no value. Atoms' charges and spins, lengths and harmonic wavenumbers are r²SCAN's, the last with all but the defect's own atoms held. A free energy adds the ideal gases, those atoms' modes and an O₂'s spin states, less the chosen O's three modes for each O of the film that those atoms include or replace, and no other change in the film's vibrations or edges. To see whether the glass itself had relaxed, each of r²SCAN's forms was undone and relaxed, which can miss a gain. A form one hop away wasn't, and may include one. It's the end of a hop that was recorded, and others may end lower. In, Ga and Zn count as bonded to O, F or N within 2.65, 2.35 and 2.5 Å, and to Cl within 0.35 more. Two anions are bonded within 2.1 Å, or 2.3 with Cl. A metal's count of O leaves out an added O₂. Its bond to O is broken or made if it passes that length by 0.15 Å on both sides. Coordinates are in Å from the middle of the defect's anions, or from the O that has most of a lone hole, as are a form's distances to the chosen site and to other forms. The film's change leaves out any atom that is added or taken out, with its bonds.", "film's_making": "The film is modelled by 7 cubic, periodic and stoichiometric cells of 150 atoms, with no surface and no hydrogen of their own. A learned potential cooled each from a melt, at 30 K/ps from 1,900 to 700 K, at no pressure. Most compositions were cooled more slowly, but those like this one then tend to crystallise. 1 more of this film's cells was dropped for beginning to crystallise. r²SCAN relaxed the cells to zero pressure, though a cube keeps a shear stress of about 1 GPa, and aged them: it put a vacancy (neutral, and +2) or a proton at each O, or a hydride beside each metal atom, relaxed, undid that and relaxed again, and kept any form that was over 0.04 eV lower with no O–O or metal–metal bond. A wider search can still find lower ones. A sputtered or ALD film isn't made so, and its structure may differ.", "known_errors": "At 30 sites of ten such defects in three compositions, r²SCAN's search was repeated with up to twice the starts and other random shakes. Of their 55 forms, 51 kept their energy within 0.05 eV. The other four differed by 0.3 to 0.5 eV (20 to 35% of r²SCAN's mean gap), two each way, so a search can miss a lower form. In cells four times as large, relaxed again in r²SCAN at the lower cutoff and with no new search, 55 formation energies moved by 0.13 eV, and 39 levels by 0.12 (root mean squares; both about 9% of that gap). Those of charged added O, of two holes and of two trapped electrons moved by up to 0.5. At the same structures, 16 r²SCAN levels differed in VASP by 0.04 eV, and 47 formation energies by 0.08 (root mean squares; 3 and 6% of that gap).", "lab_check": "No energy or level of this defect in an amorphous film was compared with a measurement, so those and their trends with composition are unchecked. In crystals, the enthalpies of making ZnF₂ and GaF₃ from their metals' oxides and F₂, with O₂ given off, were compared with measured ones, at 298 K and with r²SCAN's harmonic modes. HSE06's were 2.5% off (0.05 eV for each F; a root mean square), within our bar of 0.2 eV, r²SCAN's and DD-PBE0's 3%, and HISS's 6%. HSE06's gap of amorphous InGaZnO₄ is 21% under measured ones, and DD-PBE0's and HISS's are 8 to 9% over.", "cell": {"atoms": "Ga12 Zn60 O78", "side_Å": 12.46, "film's_density_g/cm³": 5.27}, "site": "cell 4, site 141, an O that was chosen at random, apart from its cell's others", "cell's_gap_eV": {"r²SCAN": 1.33, "HSE06": 2.53, "DD-PBE0": 3.6, "HISS": 3.41, "HSE06, relaxed": 2.57}, "calculated_static_permittivity_in_the_correction": 11.1, "charges": [{"charge": "−1", "starting_structures": "45", "it_is": "a fluoride ion", "its_anions": [{"atom": "F", "its_metals_(and_how_many_O_each_has)": "Zn at 1.98 Å (3 O), Zn at 2.05 Å (3 O)", "Bader_charge_e": -0.8}], "from_the_chosen_site_Å": 4.81, "film's_change": {"furthest_move": "Zn by 0.75 Å", "move_over_0.5_Å": "2 Zn", "bonds_broken": "2 Zn–O"}, "atoms_within_3.5_Å_xyz": "F 0.00 0.00 0.00; Zn -0.56 -0.81 1.72; Zn -1.20 -0.49 -1.58; Zn 1.49 1.55 1.56; O -0.58 -2.30 -1.49; Zn 0.91 -2.64 -0.18; O 0.87 0.08 2.68; O 0.81 2.71 0.19; O -2.60 0.77 -1.29; O -0.58 -2.69 1.29; O 2.51 -1.78 0.96; O -0.23 -0.10 -3.35; Zn 3.17 -0.97 -0.64; O -2.14 -0.30 2.73", "its_own_atoms'_wavenumbers_cm⁻¹": [356, 272, 142], "formation_energy_eV": {"r²SCAN": -3.5, "HSE06": -3.59, "DD-PBE0": -4.1, "HISS": -4.22, "HSE06, relaxed": -3.62}, "of_which_the_images'_correction_in_r²SCAN_eV": 0.16, "to_add_for_a_free_energy_eV": {"against": "1 bar of F₂", "100 °C": 0.31}}], "note_on_the_runs": "A run of rough relaxations has up to four, with the time of all and the steps of the longest.", "run_times": ["rough r²SCAN relaxations of a search, in our DFT code, 13 runs (150 to 151 atoms): 91 to 1,362 s each on 4 vCPUs (AMD EPYC, Intel Xeon).", "relaxations with a learned potential, and not DFT (151 atoms): 5 s on one shared H100.", "r²SCAN relaxation and single point, in our DFT code, 2 runs (150 to 151 atoms): 230 to 282 s each on 8 vCPUs (AMD EPYC).", "single points in HSE06, DD-PBE0, HISS, with the search for lower states, in our DFT code (151 atoms): 55 s on one H100.", "HSE06 relaxation and single point, in our DFT code (151 atoms): 28 s on one H100.", "r²SCAN force constants by finite differences, in our DFT code, 2 runs (150 to 151 atoms): 168 to 371 s each on 8 vCPUs (AMD EPYC, Intel Xeon).", "the molecule F₂ in each method, with its modes, in our DFT code (2 atoms): 238 s on 8 vCPUs (AMD EPYC 9755).", "rough r²SCAN relaxations of a search, in our DFT code (150 atoms): 7 s on one H200.", "r²SCAN relaxation and single point, in our DFT code (150 atoms): 11 s on one H200.", "single points in HSE06, DD-PBE0, HISS, with the search for lower states, in our DFT code (150 atoms): 37 s on one H200.", "HSE06 relaxation and single point, in our DFT code (150 atoms): 18 s on one H200.", "single points in r²SCAN, HSE06, DD-PBE0, HISS, with the search for lower states, in our DFT code (150 atoms): 104 s on one H200.", "single points in HSE06, with the search for lower states, in our DFT code (150 atoms): 29 s on one H200."]}